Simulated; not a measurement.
{"step": "SiH3F* → SiH3* + F*", "face": "CoSi(100)", "about": "Part of a network of reactions for the thermal atomic layer deposition of CoSi on itself. The slab was cut from the crystal at rev-vdW-DF2's lattice (a = 4.419 Å), and is 7.5 Å thick, with its lowest 50% of atoms held and Co and Si outermost. In rev-vdW-DF2 it had the lowest surface energy, by only 1 to 3%, of 29 endings of 6 low-index faces that aren't polar, each in its smallest cell, at chemical potentials midway between those of the film's equilibria with its two neighbouring solids. In rev-vdW-DF2's tests of this slab with Cl, CO and an adatom, a finer k-mesh than the energies' moved an energy of adsorption by up to 0.008 eV (0.5%), a wider cell (where the site was the same) by 0.005 eV (0.3%), and more held layers by 0.01 eV (0.7%), where the percentages are of those energies' mean size. The clean slab has no moment in rev-vdW-DF2, but r²SCAN+rVV10 has a magnetic state that is 20 meV an atom lower, which isn't used.", "method": "Plane-wave PAW DFT in our DFT code. rev-vdW-DF2 made the structures and vibrations, from starts that learned potentials proposed, and r²SCAN+rVV10, optB88-vdW and RPBE are single points on those structures. optB88-vdW is close kin to rev-vdW-DF2, so their agreement shows little, and RPBE has no dispersion, so it binds large fragments too weakly. A star marks what is adsorbed. Each fragment is alone in its cell on a clean face, where a film that grows is crowded and rough. Energies are electronic, with no zero-point energy unless they say so. The slab is Co48Si48, with its lowest 48 atoms held, in a cell of 1.17 nm² by 25 Å, with a dipole correction. Its k-mesh is 2×2 shifted for structures and 3×3 for energies, which are extrapolated from a Gaussian smearing of 0.2 eV. Each energy had a search for lower electronic states. rev-vdW-DF2's also tested for a magnet, and the other methods have spin only where it found one. Wavenumbers are with the slab held still, so by the reduced mass the stretch of a bond to one of its atoms is too low, by up to about half where that atom is much the lighter. Reactants and products are each at their lowest found, and apart, from runs that aren't among those timed here. For a metal complex that any cycle doses, a whole silane, H2, O2, O3 and N2O, that is only among the forms in which it lands from the gas. Free molecules and solids were relaxed in rev-vdW-DF2 too, in cells and meshes of their own, and each method has one cutoff for them and the slab. Atoms count as bonded within 1.22 times the sum of their covalent radii plus 0.1 Å, and hollows of different stacking aren't told apart.", "search": "The learned potential PET-MAD began 18 scans and 40 guesses with the bonds half made, and refined the lowest, which it also tried at 24 other places. Another learned potential climbed from 32 copies of the lowest tops. DFT tried 1 of the lowest paths, and a lower one may exist. Moves between sites and conformers are taken to be faster than the step. One calculator jumped between all these structures, which is the likely cause of any warning on its trajectory's energy.", "known_errors": ["Against 15 barriers of small molecules on Ru, Rh, Ir and NiAl, derived from measurements (three are those of functionals that match molecular beams, one of them RPBE), the mean absolute error was 0.41 eV (46% of the mean size) in rev-vdW-DF2, 0.50 (55%) in r²SCAN+rVV10, 0.35 (39%) in optB88-vdW and 0.16 (18%) in RPBE. On average rev-vdW-DF2 put the 7 from the gas 0.56 eV (77%) too low, the 5 splittings on the surface 0.29 eV (31%) too low and the 3 recombinations 0.28 eV (22%) too high. In rev-vdW-DF2, 29 differences between them of over 0.2 eV (0.87 on average) were 58% off, and 86% had the right sign. So rev-vdW-DF2 missed our pass mark (0.2 eV and 25%, with differences under 50% off and 85% right in sign). RPBE met it. Trends between faces are barely tested. No measured case had a halogen, a precursor or a large ligand, or was on Mo or a silicide.", "A random 162 steps were searched again on PET-MAD alone, about three times as hard and from another seed. In rev-vdW-DF2 its top was over 0.1 eV lower (about 14% of a typical barrier) in 24, and that much higher in 11. Only 10 of the lower ones were converged saddles that lead to the products, and those were at most 0.5 eV lower.", "As a test of the program alone, VASP made r²SCAN+rVV10 single points on the same structures for 1099 steps of smaller fragments without spin. Its barriers differed from our DFT code's by a mean 0.004 eV (0.6% of their mean size), and by at most 0.03."], "outcome": "The top is a saddle that was converged on DFT's forces, with a negative curvature along its mode. DFT relaxations from its two sides gave the structures before and after it. Those could stop at 0.05 eV/Å, so either may be a shelf and no true minimum.", "top_above_the_reactants_eV": {"rev-vdW-DF2": 0.29, "r²SCAN+rVV10": 0.26, "optB88-vdW": 0.34, "RPBE": 0.46, "range": "0.20 eV, 59% of their mean size (0.08 eV without RPBE)"}, "top_above_the_free_molecule_eV": {"rev-vdW-DF2": -0.88, "r²SCAN+rVV10": -1.11, "optB88-vdW": -0.76, "RPBE": -0.16, "range": "0.95 eV, 131% of their mean size (0.35 eV without RPBE)", "signs": "agree"}, "reaction_energy_eV": {"rev-vdW-DF2": -0.07, "r²SCAN+rVV10": -0.19, "optB88-vdW": 0.02, "RPBE": 0.03, "range": "0.22 eV, of values near zero (0.21 eV without RPBE)", "signs": "too near zero to tell"}, "rates": {"about": "By transition-state theory, at kT/h over the highest in free energy of the top and the two sides, with no tunnelling, diffusion or count of equivalent paths. Where two fragments meet, a constant is per site, and is to be multiplied by both coverages. The adsorbate's atoms vibrate harmonically on a rigid slab, with imaginary modes and those under 50 cm⁻¹ raised to that, which understates the entropy of what is loosely bound.", "°C": [200, 300, 400], "forward": {"rev-vdW-DF2_zero_point_change_to_the_top_eV": -0.02, "rev-vdW-DF2_prefactor_over_the_top_at_300_°C_per_s": "7.5e+11", "log10_rate_constant_per_s": {"rev-vdW-DF2": [9.1, 9.6, 9.9], "r²SCAN+rVV10": [9.4, 9.8, 10.1], "optB88-vdW": [8.5, 9.1, 9.6], "RPBE": [7.2, 8.0, 8.6], "range": [2.2, 1.8, 1.5], "range_without_RPBE": [0.9, 0.7, 0.5]}}, "backward": {"rev-vdW-DF2_zero_point_change_to_the_top_eV": 0.01, "rev-vdW-DF2_prefactor_over_the_top_at_300_°C_per_s": "3.5e+12", "log10_rate_constant_per_s": {"rev-vdW-DF2": [8.6, 9.3, 9.8], "r²SCAN+rVV10": [7.7, 8.5, 9.1], "optB88-vdW": [9.0, 9.6, 10.1], "RPBE": [7.8, 8.7, 9.2], "range": [1.3, 1.1, 1.0], "range_without_RPBE": [1.3, 1.1, 1.0]}}, "from_the_gas": {"about": "Of an ideal gas that is trapped at every collision, and then either leaves or takes this step, on 15 sites a nm².", "collisions_per_site_and_s_at_10_Pa": [11000.0, 10000.0, 9600.0], "log10_chance_per_collision": {"rev-vdW-DF2": [0.0, 0.0, 0.0], "r²SCAN+rVV10": [0.0, 0.0, 0.0], "optB88-vdW": [0.0, 0.0, 0.0], "RPBE": [-2.6, -2.7, -2.8], "range": [2.6, 2.7, 2.8], "range_without_RPBE": [0.0, 0.0, 0.0]}}}, "in_rev-vdW-DF2": {"apart": {"SiH3F*": "Si to 1 Co; H to 1 Co", "F*": "F to 1 Si", "SiH3*": "Si to 2 Co and 2 Si; H to 1 Co"}, "along_the_path": {"before": {"eV_against_the_top_on_the_structures_mesh": -0.2, "parting_F1–Si2_Å": 1.65, "bonded": "Si to 1 Co; H to 1 Co"}, "top": {"eV_against_the_top_on_the_structures_mesh": 0.0, "parting_F1–Si2_Å": 2.12, "bonded": "F to 1 Si; Si to 1 Co and 1 Si; H to 1 Co"}, "after": {"eV_against_the_top_on_the_structures_mesh": -0.17, "parting_F1–Si2_Å": 2.83, "bonded": "F to 1 Si; Si to 2 Co and 2 Si; H to 1 Co"}}, "at_the_top": {"bonds_to_the_slab_Å": {"F1–Si(s)": [1.76], "Si2–Co(s)": [2.21], "Si2–Si(s)": [2.83], "H4–Co(s)": [1.55]}, "own_bonds_Å": {"F1–Si2": 2.12, "Si2–H3": 1.49, "Si2–H4": 1.78, "Si2–H5": 1.49}, "bader_charge_e": -0.52, "bader_charges_e": {"F1": -0.89, "Si2": 2.01, "H3": -0.64, "H4": -0.36, "H5": -0.63}, "work_function_eV": {"clean": 4.79, "with_it": 4.77}, "d_band_centre_of_the_bonded_atoms_when_clean_eV": -1.05, "largest_move_of_a_slab_atom_Å": 0.18, "wavenumbers_cm-1": "43 103 153 162 296 407 462 479 736 746 917 940 1720 2128 2164", "structure_Å": "F1 0.00 0.00 1.71; Si2 -2.06 -0.52 1.77; H3 -1.63 -1.63 2.67; H4 -3.79 -0.86 1.58; H5 -2.19 0.75 2.55; Si(s) 0.61 0.19 0.07; Si(s) -2.04 0.86 -0.71; Co(s) -3.44 -0.84 0.07"}}, "doubts": ["Some of these results are doubtful; see the notes after them."], "notes_on_the_results": {"doubts": ["On a rigid slab the saddle has no imaginary mode, so its lowest one is left out of the rates.", "On PET-MAD the molecule broke as it landed in 21 of 40 tries, so it probably also has a faster way to split than this one."]}, "run_times": ["a search for a fragment's poses with the learned potential PET-MAD (101 atoms): 513 s on 16 vCPUs (AMD EPYC).", "a search for a step's saddles with the learned potential PET-MAD (101 atoms): 1,759 s on 16 vCPUs (Intel Xeon).", "rev-vdW-DF2 search for a saddle and its ends in our DFT code, with the learned potential PET-MAD choosing the steps (101 atoms): 437 s on 16 vCPUs (Intel Xeon).", "rev-vdW-DF2 relaxation of a slab in our DFT code (96 atoms): 26 s on 16 vCPUs (AMD EPYC).", "rev-vdW-DF2 single point on a slab in our DFT code, with a search for lower electronic states, 3 runs (96 to 101 atoms): 18 to 508 s each on 16 vCPUs (AMD EPYC).", "r²SCAN+rVV10 single point on a slab in our DFT code, with a search for lower electronic states, 2 runs (96 to 101 atoms): 160 to 173 s each on 16 vCPUs (AMD EPYC).", "optB88-vdW single point on a slab in our DFT code, with a search for lower electronic states, 2 runs (96 to 101 atoms): 42 to 81 s each on 16 vCPUs (AMD EPYC, Intel Xeon).", "RPBE single point on a slab in our DFT code, with a search for lower electronic states, 2 runs (96 to 101 atoms): 36 to 50 s each on 16 vCPUs (AMD EPYC, Intel Xeon).", "searches for saddles and their ends with a learned potential, and not DFT (101 atoms): 22 s on one shared H100.", "rev-vdW-DF2 force constants of an adsorbate by finite differences in our DFT code (101 atoms): 718 s on 16 vCPUs (Intel Xeon)."]}